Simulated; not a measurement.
{"formula": "TlInP2Se6", "space_group": "P-1", "property": "an insulator's band gap by Slater's half-occupation idea, a semilocal stand-in for GW", "method": {"name": "the DFT-1/2 method, starting from the crystal as relaxed in r²SCAN+rVV10", "program": "VASP 6.6.1; Quantum ESPRESSO 7.5 for the free atoms' tabulated potentials", "run_in": "PBEsol-1/2", "in_general": "Ferreira, Marques and Teles's method (2008) adds to PBEsol the change in an atom's potential on losing half an electron, cut off to give the widest gap. It is self-consistent, without spin–orbit coupling. Against Tran and Blaha's measured gaps (2017), ours average 0.3 eV too wide for 32 semiconductors (at worst 1.0), and too narrow for five wide-gap oxides (0.5), seven wide-gap halides (1.0), and copper(I) oxide and halides (0.9). Quantum ESPRESSO's atomic code gives that change in the potential, and VASP the levels. Our own scripts trim the change, add it to the PAW data, choose the shells and radii, and find the band edges.", "caveats": ["Its base functional and its rule for d shells were kept here partly because the alternatives overshot measured gaps further, and this crystal may have been among those compared."]}, "caution": "Some of these results are doubtful; see the notes after them.", "structure": {"cell": {"a": 6.47, "b": 7.585, "c": 12.169, "alpha": 100.61, "beta": 93.65, "gamma": 113.3}, "sites": [["Tl", "2i", 0.185, 0.3244, 0.0385], ["In", "2i", 0.293, 0.0689, 0.5919], ["P", "2i", 0.0689, 0.6562, 0.2958], ["P", "2i", 0.1996, 0.9485, 0.2458], ["Se", "2i", 0.0545, 0.2848, 0.5383], ["Se", "2i", 0.0944, 0.9788, 0.7758], ["Se", "2i", 0.2003, 0.5556, 0.8321], ["Se", "2i", 0.3292, 0.9146, 0.0897], ["Se", "2i", 0.3585, 0.5775, 0.3152], ["Se", "2i", 0.4685, 0.1587, 0.3898]], "relaxed_in": "r²SCAN+rVV10", "starting_structure": "a measured one from the Crystallography Open Database"}, "values": {"band_gap_in_PBEsol-1/2_in_eV": 1.89, "excess_of_the_least_direct_gap_over_the_band_gap_in_PBEsol-1/2_in_eV": 0.16}, "notes_on_the_results": {"notes": ["Band gap in PBEsol-1/2, by VASP, on the structure that r²SCAN+rVV10 gave: 1.89 eV, indirect, from the zone-boundary point k = (0, 0.5, 0) to a point near k = (0, 0.08, −0.36). The least direct gap is 2.04 eV, at a point near k = (0.04, 0.49, −0.13). Here k is in the reciprocal axes of the conventional cell.", "In plain PBEsol, the valence top's projection on the atoms' orbitals is 89% Se p. Half an electron was taken from Se 4p.", "The radius was scanned on a coarser k-mesh, where plain PBEsol gives a gap of 1.35 eV. With Se 4p's potential cut off at 1.66, 1.94 and 2.27 Å, the gap is 1.84, 1.88 and 1.69 eV, so 1.85 Å was taken, at the peak of a curve through those.", "With the correction, Tl 6s holds 21% of the top on that mesh, short of the quarter from which a shell is corrected. Correcting it too would give 2.06 eV there, in place of 1.89. That threshold is only a convention, and a like crystal may fall on its other side.", "With the correction, the projection is 69% Se p and 21% Tl s at the valence top, and 38% In s and 36% Se p at the conduction bottom. Both edges have much Se p in them. The correction lowers all of a shell's orbitals alike, so the method is unreliable for such a gap.", "Band gap in r²SCAN+rVV10 itself, by our DFT code in the ground state: 1.77 eV, indirect, from a point near k = (0.43, −0.39, 0.52) to a point near k = (0, −0.09, 0.4)."], "on_the_method": {"caveats": ["With the correction, the projection is 69% Se p and 21% Tl s at the valence top, and 38% In s and 36% Se p at the conduction bottom. Both edges have much Se p in them. The correction lowers all of a shell's orbitals alike, so the method is unreliable for such a gap."]}}, "run_times": {"this_calculation": ["VASP, PBEsol-1/2 ground state and band-edge search, with the coarser runs that choose the correction (20 atoms, 18 k-points): 33 min on 16 vCPUs (AMD EPYC)."]}}